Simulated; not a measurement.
{"material": "HfCo on 4H-SiC(0001)", "family": "contacts to silicon carbide", "design": {"semiconductor": "4H-SiC", "face": "(0001)", "contact": "HfCo"}, "method": "Our DFT code. The contact is strained by up to 7% to fit the semiconductor's face, in up to eight orientations. For each, the learned potential PET-MAD searches where the two crystals end and how their outer atoms lie. Cells are ranked by its interface energy plus its energy for straining 1 nm of the contact. The lowest four, of those within 0.4 J/m² of the lowest, are relaxed in r²SCAN with PAW at 480 eV. Each alternates semiconductor and contact, with no vacuum and two interfaces, which are searched separately. Unless the face is polar, its barrier is the mean of the two. The electrostatic potential in the semiconductor's middle places the bulk's HSE06 band edges against r²SCAN's Fermi level, and the result is the mean over the cells. A cell's k-mesh is shifted to leave out the zone's centre and its other high-symmetry points, so that r²SCAN's narrow gap holds the Fermi level back less. VASP supplied the edges' small steps from the k-mesh to the true extrema, and the valence edge's rise by spin–orbit coupling.", "check_against_measurements": {"summary": "This method failed its comparison with measurements on such contacts. Against 8 published barriers of cleanly laid or reacted contacts on bare 6H-SiC, it was 0.39 eV off (root mean square), and 0.18 eV too high on average. Seven more, on oxygen-covered 3C-SiC, were 0.71 eV too low. Over all 15, the difference between two contacts was 0.51 eV off, which is worse than the 0.41 eV of predicting none, and had the right sign in only 12 of 23 pairs that differ by 0.2 eV or more. Most compounds, and interface energies, are unchecked. The calculated gaps are 0.11 to 0.14 eV under the measured ones in Hara's thesis (Kyoto University). So these values are this method's, and aren't known to be a real contact's.", "properties": {}}, "no_result": "2 of its 3 cells gave no result, as their electrons didn't reach self-consistency, their distances or energies were impossible, or their runs were lost.", "run_times": ["structure search with the learned potential PET-MAD, 3 runs (162 to 209 atoms): 837 to 1,004 s each on 16 vCPUs (AMD EPYC).", "r²SCAN relaxation in our DFT code, with no result, 2 runs: 6,865 to 15,362 s each on 16 vCPUs (Intel Xeon).", "r²SCAN relaxation in our DFT code (209 atoms): 7,399 s on 16 vCPUs (Intel Xeon).", "r²SCAN single point in our DFT code (209 atoms): 3,513 s on 60 vCPUs (Intel Xeon)."]}